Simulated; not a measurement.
{"material": "amorphous Si₅₅Al₄₅ oxynitride with 40% N", "family": "silicate glasses and oxynitrides", "design": {"base": "Si", "second": "Al", "second_percent": 45, "third": null, "third_percent": 0, "fourth": null, "fourth_percent": 0, "nitrogen": 40}, "nominal_atomic_percent": {"Al": 18.15, "N": 23.87, "O": 35.8, "Si": 22.18}, "method": "One cell of this glass, which learned potentials quenched from the melt and DFT then relaxed. One cell's values scatter about the glass's. Springs kept the hot anions from pairing. So fast a quench leaves more disorder than a real glass has, and the composition may really crystallise or unmix. VASP then calculated the cells in r²SCAN+rVV10 at one k-point, without spin. A cell counts as relaxed if no force is over 0.15 eV/Å. A learned potential proposes how the ions follow a strain or a field, and directions in which it slides are pinned. That can leave one cell's modulus a fifth too high. The moduli are Voigt's averages, an upper bound. Neighbours are counted within 1.32 times the cation's usual distance to its three nearest anions, and their means are over the cations. The mean bond length averages each kind of bond's median. The formation energy is from the elements' crystals and molecules, whose runs had their own cutoff and k-meshes, with no correction. The electrons' responses are plain r²SCAN's. The spectrum is of independent electrons on a finer mesh, with the empty bands raised by HSE06's shift. Tauc's line is fitted where α is 30,000 to 200,000 per cm, and no gap is given where it ends well below the cells' lowest transitions. The index is at 633 nm, from ε∞ in a finite field, with that spectrum's dispersion.", "check_against_measurements": {"summary": "Against measurements on dense films and bulk glasses of oxides and oxynitrides, this method's mean error, and its root-mean-square error in a change, were: density 1% low and 5% (45 cases); Young's modulus 18% low and 21% (29 cases); index 1% high and 3% (34 cases); dielectric constant κ 3% low and 37% (76 cases); Tauc gap 13% low and 23% (31 cases, and 1 with no value). Over amorphous materials of all sorts, they were 1% high and 2% for 50 bond lengths, and 1% high and 13% for 53 coordination numbers. No formation energy or thermal conductivity was compared.", "properties": {"density": {"bar": "met", "least_change_taken_as_resolved": "12%"}, "Young's modulus": {"bar": "missed, with an error in a change of 21% (23% among films), against a bar of 11% and 64% for predicting no change", "least_change_taken_as_resolved": "26%"}, "refractive index": {"bar": "missed, with an error in a change of 4.1% among films, against a bar of 3.5% and 19% for predicting no change", "least_change_taken_as_resolved": "7%"}, "dielectric constant κ": {"bar": "missed, with an error in a change of 37% (45% among films), against a bar of 15% and 90% for predicting no change", "least_change_taken_as_resolved": "57%"}, "Tauc gap": {"bar": "missed, with an error in a change of 23%, against a bar of 9% and 39% for predicting no change", "least_change_taken_as_resolved": "26%"}, "mean bond length": {"bar": "missed, with an error in a change of 2.7% among films, against a bar of 2% and 22% for predicting no change", "least_change_taken_as_resolved": "4%"}, "mean coordination number": {"bar": "missed, with an error in a change of 13% (15% among films), against a bar of 10% and 69% for predicting no change", "least_change_taken_as_resolved": "17%"}}}, "atoms_in_the_cell": {"Al": 19, "N": 25, "O": 37, "Si": 23}, "density_g_per_cm3": 2.995, "youngs_modulus_gpa": 162.842, "mean_coordination": 4.214, "mean_bond_length_angstrom": 1.765, "formation_energy_ev_per_atom": -2.229, "static_dielectric_constant": 8.231, "refractive_index": 1.797, "tauc_gap_ev": 5.38, "bulk_modulus_gpa": 125.153, "shear_modulus_gpa": 63.454, "electronic_dielectric_constant": 3.163, "hse06_gap_between_levels_at_gamma_ev": 4.487, "failures": [], "structure_from_the_learned_potential": {"cubic_cell_side_angstrom": 10.521, "positions_angstrom": {"Al": [[2.061, 10.301, 2.108], [1.777, 9.491, 5.21], [3.978, 4.578, 6.723], [9.112, 9.15, 4.734], [5.593, 1.943, 4.49], [6.945, 4.464, 6.14], [4.507, 7.614, 8.254], [1.103, 6.39, 6.407], [8.109, 4.055, 9.232], [3.054, 2.974, 2.773], [1.798, 5.854, 9.818], [10.435, 1.226, 4.269], [6.571, 4.885, 0.745], [1.903, 2.684, 8.303], [5.73, 9.619, 5.757], [9.886, 0.588, 1.327], [6.051, 9.804, 8.896], [8.121, 3.547, 3.476], [8.685, 1.099, 9.026]], "N": [[2.941, 8.553, 8.57], [8.359, 1.295, 2.01], [5.917, 0.995, 6.134], [2.061, 9.775, 0.337], [4.398, 5.794, 8.11], [6.076, 0.469, 3.46], [5.001, 8.609, 10.004], [5.12, 3.632, 10.097], [7.156, 2.97, 4.972], [3.631, 4.385, 1.6], [2.302, 4.134, 9.432], [0.205, 9.231, 8.706], [3.59, 6.654, 3.245], [5.798, 1.097, 0.882], [5.877, 8.616, 7.424], [3.345, 2.635, 6.955], [1.446, 8.118, 6.268], [5.699, 3.612, 7.359], [8.895, 7.494, 10.188], [4.694, 8.979, 2.108], [5.243, 1.001, 8.717], [8.547, 0.7, 4.725], [7.835, 2.414, 9.969], [3.004, 6.933, 0.363], [3.902, 2.379, 4.274]], "O": [[7.122, 8.657, 1.107], [8.394, 4.94, 0.554], [8.643, 7.904, 7.567], [0.154, 10.058, 4.911], [0.577, 0.627, 2.592], [0.13, 5.435, 3.284], [5.537, 6.4, 1.251], [1.16, 6.611, 8.28], [10.236, 0.93, 10.103], [1.373, 3.022, 2.147], [1.278, 2.12, 4.98], [6.965, 6.206, 6.381], [7.41, 8.832, 5.501], [9.859, 3.032, 3.699], [4.724, 4.904, 5.093], [9.568, 7.445, 4.675], [2.886, 0.214, 5.73], [2.618, 5.63, 5.939], [0.48, 5.852, 0.444], [4.575, 8.66, 4.874], [8.433, 1.351, 7.323], [2.388, 9.115, 3.476], [6.793, 5.274, 9.377], [8.307, 3.983, 7.337], [8.405, 9.328, 3.075], [8.115, 5.243, 3.881], [6.923, 3.474, 1.939], [1.802, 0.982, 8.642], [0.319, 3.1, 7.673], [10.329, 5.286, 6.237], [2.263, 4.363, 3.881], [8.967, 6.988, 2.161], [3.488, 0.824, 2.302], [9.787, 9.428, 1.009], [3.364, 2.028, 0.102], [7.967, 9.919, 9.154], [9.613, 5.045, 8.964]], "Si": [[9.906, 4.351, 7.435], [1.43, 8.268, 7.925], [3.347, 5.459, 4.457], [7.247, 7.726, 6.745], [9.525, 5.952, 10.433], [3.738, 6.062, 1.616], [0.708, 3.934, 3.29], [9.306, 6.306, 3.594], [5.002, 0.223, 2.17], [5.433, 4.645, 8.717], [7.755, 0.29, 3.256], [2.81, 1.809, 5.445], [3.87, 8.337, 3.485], [5.029, 1.978, 7.329], [3.394, 3.683, 0.066], [4.923, 1.829, 10.144], [7.666, 1.526, 5.928], [5.649, 8.104, 0.969], [1.047, 10.479, 9.591], [9.117, 8.618, 8.95], [7.26, 2.063, 1.004], [3.159, 8.575, 10.249], [8.709, 8.298, 1.272]]}}, "structure_relaxed_by_dft": {"cubic_cell_side_angstrom": 10.521, "positions_angstrom": {"Al": [[2.049, 10.311, 2.104], [1.739, 9.506, 5.174], [3.979, 4.598, 6.748], [9.109, 9.135, 4.744], [5.587, 1.918, 4.466], [6.896, 4.459, 6.146], [4.519, 7.619, 8.259], [1.11, 6.403, 6.398], [8.124, 4.058, 9.269], [3.076, 3.029, 2.718], [1.795, 5.864, 9.807], [10.36, 1.226, 4.224], [6.576, 4.887, 0.762], [1.881, 2.692, 8.276], [5.757, 9.601, 5.759], [9.894, 0.595, 1.298], [6.056, 9.808, 8.898], [8.076, 3.577, 3.47], [8.699, 1.097, 9.007]], "N": [[2.961, 8.576, 8.56], [8.334, 1.227, 1.964], [5.894, 0.98, 6.117], [2.077, 9.798, 0.33], [4.425, 5.806, 8.129], [6.066, 0.434, 3.442], [5.018, 8.61, 10.006], [5.106, 3.597, 10.082], [7.133, 2.97, 4.975], [3.612, 4.411, 1.545], [2.296, 4.143, 9.388], [0.214, 9.244, 8.701], [3.628, 6.669, 3.249], [5.779, 1.076, 0.856], [5.895, 8.609, 7.428], [3.309, 2.679, 6.908], [1.469, 8.137, 6.253], [5.667, 3.602, 7.366], [8.918, 7.485, 10.221], [4.691, 8.966, 2.096], [5.184, 0.98, 8.697], [8.503, 0.663, 4.705], [7.837, 2.403, 9.961], [2.994, 6.957, 0.353], [3.915, 2.406, 4.226]], "O": [[7.149, 8.56, 1.161], [8.398, 4.94, 0.6], [8.654, 7.908, 7.592], [0.123, 10.093, 4.917], [0.551, 0.606, 2.597], [0.178, 5.304, 3.528], [5.519, 6.384, 1.242], [1.176, 6.637, 8.274], [10.25, 0.951, 10.083], [1.372, 3.0, 2.228], [1.21, 2.377, 4.835], [6.995, 6.197, 6.383], [7.423, 8.814, 5.5], [9.755, 2.955, 3.67], [4.787, 4.945, 5.141], [9.595, 7.436, 4.704], [2.693, 0.352, 5.643], [2.638, 5.648, 5.942], [0.516, 5.816, 0.466], [4.541, 8.722, 4.884], [8.424, 1.338, 7.3], [2.371, 9.111, 3.464], [6.793, 5.255, 9.414], [8.282, 3.995, 7.364], [8.439, 9.283, 3.058], [8.101, 5.277, 3.82], [6.901, 3.449, 1.931], [1.825, 0.991, 8.621], [0.283, 3.074, 7.66], [10.336, 5.291, 6.279], [2.379, 4.386, 3.866], [9.192, 6.967, 2.169], [3.486, 0.803, 2.306], [9.793, 9.44, 0.967], [3.331, 2.032, 0.122], [7.971, 9.918, 9.175], [9.629, 5.025, 9.006]], "Si": [[9.885, 4.354, 7.463], [1.448, 8.291, 7.908], [3.409, 5.481, 4.468], [7.266, 7.715, 6.76], [9.547, 5.949, 10.497], [3.716, 6.08, 1.607], [0.756, 3.765, 3.528], [9.383, 6.263, 3.633], [4.991, 0.205, 2.148], [5.437, 4.634, 8.731], [7.741, 0.246, 3.224], [2.775, 1.935, 5.376], [3.869, 8.352, 3.482], [4.998, 1.97, 7.309], [3.38, 3.686, 0.027], [4.885, 1.81, 10.131], [7.652, 1.521, 5.908], [5.66, 8.088, 0.971], [1.067, 10.493, 9.579], [9.134, 8.614, 8.986], [7.249, 2.035, 0.985], [3.167, 8.59, 10.245], [8.76, 8.286, 1.336]]}}, "run_times": ["melt and quench on the learned potential PET-MAD-S 1.6 (with VASP's single points, to correct its pressure), 6 runs (99 to 104 atoms): 6,398 to 10,932 s each on 4 vCPUs (AMD EPYC).", "r²SCAN+rVV10 relaxation in VASP, 6 runs (99 to 104 atoms): 194 to 538 s each on 16 vCPUs (AMD EPYC, Intel Xeon).", "r²SCAN response to a field in VASP, 4 runs (99 to 104 atoms): 424 to 790 s each on 16 vCPUs (Intel Xeon).", "r²SCAN+rVV10 force constants in VASP, 4 runs (99 to 104 atoms): 339 to 2,121 s each on 16 vCPUs (AMD EPYC, Intel Xeon).", "r²SCAN+rVV10 elastic constants in VASP, 6 runs (99 to 104 atoms): 579 to 1,187 s each on 16 vCPUs (AMD EPYC, Intel Xeon).", "HSE06 levels in VASP, 4 runs (99 to 104 atoms): 89 to 169 s each on 16 vCPUs (AMD EPYC, Intel Xeon).", "r²SCAN optical spectrum in VASP, 4 runs (99 to 104 atoms): 203 to 734 s each on 16 vCPUs (AMD EPYC, Intel Xeon)."]}